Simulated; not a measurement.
{"formula": "SrNiCoF6", "space_group": "P-31c", "property": "phonon spectrum", "method": {"name": "harmonic phonons by finite displacements in r²SCAN+U", "program": "The DFT code for the forces and phonopy 4.13 for the interpolation, with our own scripts for the force constants and sums", "known_error": "In our tests of r²SCAN on magnetic insulators, mostly with a U, the highest optical frequency at Γ, without any longitudinal shift, was typically 1% from the measured one and at worst 35% (17 crystals), and the entropy, which lacks the spins' part, up to 22% too low (4)."}, "notes": ["The force constants are from frozen waves at 4 distinct wavevectors, on a superlattice that is at least 10 Å across.", "The LO–TO splitting is from Born charges and ε∞ found by perturbation theory with PBEsol+U, on the crystal as relaxed in PBEsol+U, with a U of 3.32 eV on Co and 6.2 eV on Ni, so the longitudinal modes and the highest frequency are less sure than the rest.", "The optical frequencies at Γ are without the shift of the longitudinal modes.", "The sums over the modes are given whether or not the crystal survives to each temperature, and leave out anharmonicity, thermal expansion and the spins' part.", "An instability between the calculated wavevectors could be missed, as could a weak one to a uniform strain.", "The Debye temperature is that of a Debye spectrum with the same mean frequency, and can lie far from the usual one, which rests on the sound waves.", "The dispersion's lines are in the reciprocal axes of the conventional cell, and run from Γ up to the wave that doubles the primitive cell. A point with * is interpolated, which is least sure for the lowest branches, and can make a real mode imaginary. At ζ = 0 the longitudinal modes have their shift for that direction.", "The remaining notes are on the crystal's structure and ground state.", "In our tests on five chlorides and bromides, the gap in r²SCAN with a U was up to 1.5 eV too narrow. We have tested no fluoride, whose gap may be several eV too narrow.", "r²SCAN+U can choose the wrong magnetic order, or give one to a crystal that really has none."], "caution": "Some of these results are doubtful; see the notes after them.", "values": {"has_imaginary_modes": false, "highest_frequency_cm-1": 483, "optical_frequencies_at_gamma_cm-1": [80, 80, 96, 96, 106, 106, 119, 119, 133, 133, 138, 138, 143, 151, 170, 192, 192, 201, 202, 202, 215, 218, 236, 252, 252, 252, 252, 283, 283, 285, 285, 329, 329, 329, 329, 351, 353, 362, 362, 369, 369, 381, 410, 410, 411, 415, 415, 415, 460, 468, 478], "highest_longitudinal_frequency_at_gamma_cm-1": 482, "frequencies_at_zone_boundary_cm-1": {"M": [33, 50, 60, 67, 87, 99, 104, 107, 108, 114, 122, 135, 138, 143, 143, 155, 160, 161, 169, 191, 196, 198, 206, 206, 207, 228, 242, 248, 254, 260, 281, 284, 290, 296, 326, 339, 341, 351, 356, 358, 369, 372, 386, 386, 392, 393, 406, 411, 438, 439, 439, 450, 457, 464], "A": [48, 48, 48, 48, 67, 67, 122, 122, 122, 122, 130, 130, 130, 130, 143, 143, 151, 151, 197, 197, 197, 197, 208, 208, 233, 233, 252, 252, 252, 252, 284, 284, 284, 284, 329, 329, 329, 329, 354, 354, 365, 365, 365, 365, 413, 413, 413, 413, 413, 413, 463, 463, 483, 483], "L": [53, 53, 72, 72, 78, 78, 102, 102, 114, 114, 128, 128, 137, 137, 155, 155, 158, 158, 178, 178, 196, 196, 203, 203, 232, 232, 239, 239, 257, 257, 282, 282, 293, 293, 332, 332, 349, 349, 354, 354, 370, 370, 384, 384, 392, 392, 413, 413, 438, 438, 451, 451, 454, 454]}, "dispersion_cm-1": {"(ζ, 0, 0)": {"ζ = 0": [0, 0, 0, 80, 80, 96, 96, 106, 106, 119, 120, 133, 133, 138, 143, 151, 160, 170, 192, 196, 201, 202, 202, 215, 218, 236, 252, 252, 252, 252, 283, 284, 285, 285, 329, 329, 329, 329, 351, 353, 362, 369, 369, 381, 410, 410, 411, 415, 415, 415, 460, 468, 478, 482], "ζ = 1/4*": [32, 57, 60, 75, 84, 91, 98, 101, 109, 109, 121, 129, 131, 141, 143, 148, 152, 161, 186, 195, 196, 205, 213, 216, 221, 229, 241, 242, 252, 259, 281, 284, 289, 295, 324, 327, 338, 341, 354, 356, 365, 369, 379, 381, 403, 408, 409, 413, 426, 426, 454, 456, 461, 476], "ζ = 1/2": [33, 50, 60, 67, 87, 99, 104, 107, 108, 114, 122, 135, 138, 143, 143, 155, 160, 161, 169, 191, 196, 198, 206, 206, 207, 228, 242, 248, 254, 260, 281, 284, 290, 296, 326, 339, 341, 351, 356, 358, 369, 372, 386, 386, 392, 393, 406, 411, 438, 439, 439, 450, 457, 464]}, "(ζ, ζ, 0)": {"ζ = 0": [0, 0, 0, 80, 80, 96, 96, 106, 106, 119, 120, 133, 133, 138, 143, 151, 160, 170, 192, 196, 201, 202, 202, 215, 218, 236, 252, 252, 252, 252, 283, 284, 285, 285, 329, 329, 329, 329, 351, 353, 362, 369, 369, 381, 410, 410, 411, 415, 415, 415, 460, 468, 478, 482], "ζ = 1/3*": [68, 68, 80, 80, 86, 86, 91, 91, 105, 105, 115, 116, 116, 142, 160, 160, 172, 172, 179, 179, 202, 202, 208, 209, 214, 214, 239, 239, 247, 261, 269, 274, 309, 309, 327, 327, 354, 354, 356, 357, 372, 374, 374, 380, 397, 397, 407, 407, 438, 442, 442, 452, 452, 457], "ζ = 1/2": [33, 50, 60, 67, 87, 99, 104, 107, 108, 114, 122, 135, 138, 143, 143, 155, 160, 161, 169, 191, 196, 198, 206, 206, 207, 228, 242, 248, 254, 260, 281, 284, 290, 296, 326, 339, 341, 351, 356, 358, 369, 372, 386, 386, 392, 393, 406, 411, 438, 439, 439, 450, 457, 464]}, "(0, 0, ζ)": {"ζ = 0": [0, 0, 0, 80, 80, 96, 106, 106, 119, 119, 128, 133, 133, 138, 138, 143, 151, 170, 192, 192, 201, 202, 202, 215, 218, 242, 252, 252, 252, 252, 283, 283, 285, 285, 329, 329, 329, 329, 353, 355, 362, 362, 369, 369, 410, 410, 411, 415, 415, 415, 460, 468, 478, 482], "ζ = 1/4*": [25, 25, 36, 69, 69, 88, 114, 114, 122, 122, 130, 130, 133, 136, 136, 144, 151, 163, 193, 193, 200, 200, 202, 215, 223, 240, 252, 252, 252, 252, 284, 284, 285, 285, 329, 329, 329, 329, 353, 355, 363, 363, 368, 368, 411, 411, 412, 414, 414, 414, 461, 466, 480, 483], "ζ = 1/2": [48, 48, 48, 48, 67, 67, 122, 122, 122, 122, 130, 130, 130, 130, 143, 143, 151, 151, 197, 197, 197, 197, 208, 208, 233, 233, 252, 252, 252, 252, 284, 284, 284, 284, 329, 329, 329, 329, 354, 354, 365, 365, 365, 365, 413, 413, 413, 413, 413, 413, 463, 463, 483, 483]}}, "density_of_states": {"bin_width_cm-1": 25, "percent_of_modes": [0, 2, 5, 6, 8, 7, 6, 5, 7, 6, 5, 5, 3, 5, 9, 5, 7, 4, 6, 0]}, "mean_frequency_cm-1": 252, "mean_frequency_by_element_cm-1": {"Sr": 138, "Ni": 236, "Co": 220, "F": 279}, "debye_temperature_of_the_mean_frequency_K": 484, "widest_gap_cm-1": 11, "branch_groups": [{"branches": 30, "range_cm-1": [0, 263], "kinetic_energy_percent": {"F": 52, "Sr": 19, "Co": 15, "Ni": 14}}, {"branches": 4, "range_cm-1": [269, 310], "kinetic_energy_percent": {"F": 94}}, {"branches": 20, "range_cm-1": [321, 483], "kinetic_energy_percent": {"F": 83}}], "zero_point_energy_meV_per_atom": 46.9, "vibrational_free_energy_meV_per_atom": {"50 K": 47, "100 K": 44, "200 K": 31, "298 K": 9, "600 K": -100, "1000 K": -302}, "vibrational_entropy_J_per_K_mol_atoms": {"50 K": 2.2, "100 K": 7.4, "200 K": 17.7, "298 K": 25.8, "600 K": 42.0, "1000 K": 54.4}, "isochoric_heat_capacity_J_per_K_mol_atoms": {"50 K": 4.5, "100 K": 10.9, "200 K": 18.6, "298 K": 21.6, "600 K": 24.0, "1000 K": 24.6}, "isochoric_specific_heat_at_298_K_J_per_g_K": 0.61, "mean_on_site_force_constant_N_per_m": {"Sr": 123, "Ni": 243, "Co": 216, "F": 104}, "rms_displacement_along_one_axis_at_298_K_Å": {"Sr": 0.095, "Ni": 0.092, "Co": 0.095, "F": 0.126}, "rms_displacement_along_one_axis_at_0_K_Å": {"Sr": 0.042, "Ni": 0.043, "Co": 0.044, "F": 0.066}, "rms_displacement_by_axis_at_298_K_Å": {"Sr": {"c": 0.083, "perpendicular to c": 0.101}, "Ni": {"c": 0.103, "perpendicular to c": 0.086}, "Co": {"c": 0.11, "perpendicular to c": 0.087}, "F": {"c": 0.136, "perpendicular to c": 0.121}}}, "structure": {"cell": {"a": 5.31, "c": 10.403}, "sites": [["Sr", "2b", 0, 0, 0], ["Ni", "2c", "1/3", "2/3", 0.25], ["Co", "2d", "2/3", "1/3", 0.25], ["F", "12i", 0.0049, 0.363, 0.1441]], "relaxed_in": "r²SCAN+U (U = 2.4 eV on Ni and 2.3 eV on Co)", "starting_structure": "a calculated one from the Alexandria database"}, "ground_state": {"method": "r²SCAN+U", "program": "dft", "energy_above_hull_meV_per_atom": 21, "magnetic_order": "ferromagnetic", "kind_of_order_is_decided_in_this_method": false}, "notes_on_the_results": {"notes": ["Those differ slightly, which adds to the error of any difference between the runs, and can by itself fail a check.", "The zone's boundary is listed only where a wave doubles the cell. The softest mode there has 41% of its kinetic energy on Sr, 33% on F, 15% on Co and 11% on Ni, and moves the atoms mostly perpendicular to c.", "The forces are those of its calculated ferromagnetic order at 0 K.", "The remaining notes are on the crystal's structure and ground state.", "The magnetic order is undecided, since the lowest states are too close to rank with confidence."]}, "run_times": {"this_property": ["r²SCAN+U single point (18 atoms, 96 k-points, spin-polarised): 66 s on 4 vCPUs (Intel Xeon).", "r²SCAN+U single point, 47 runs (spin-polarised): from 22 s (18 atoms, 96 k-points) to 2.1 min (36 atoms, 48 k-points) on 16 vCPUs, summing to 51 min.", "PBEsol+U single point (18 atoms, 48 k-points, spin-polarised): 23 s on 4 vCPUs (Intel Xeon).", "PBEsol+U search for the lowest filling of the orbitals, 2 runs (18 atoms, 12 k-points, spin-polarised, light settings): 11 s to 1.8 min each on 4 vCPUs (Intel Xeon).", "PBEsol+U single point, 4 runs (18 atoms, spin-polarised): from 11 s (32 k-points, light settings) to 40 s (196 k-points) on 4 vCPUs (Intel Xeon), summing to 82 s.", "PBEsol+U relaxation (18 atoms, 48 k-points, spin-polarised, 5 steps): 34 s on 4 vCPUs (Intel Xeon).", "PBEsol+U single point with band energies (18 atoms, 196 k-points, bands at 37 k-points, spin-polarised): 9 s on 16 vCPUs (AMD EPYC).", "PBEsol+U single point with band energies (18 atoms, 196 k-points, bands at 9 k-points, spin-polarised): 37 s on 4 vCPUs (Intel Xeon).", "PBEsol+U DFPT permittivity and Born charges with their ground state (18 atoms, 48 k-points, spin-polarised): 1.8 min on 16 vCPUs (AMD EPYC).", "phonopy, phonon spectrum and thermal properties from given force constants (18 atoms): 6 s on 4 vCPUs (AMD EPYC).", "phonopy, phonon density of states from given force constants (18 atoms): 4 s on 4 vCPUs (AMD EPYC).", "phonopy, phonon dispersion from given force constants (18 atoms): 2 s on 4 vCPUs (AMD EPYC).", "Together these used 14 vCPU-hours."]}}